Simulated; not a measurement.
{"property": "formation energy and charge levels of a defect in a 2D semiconductor or insulator", "host": "monolayer WSe₂ (2H)", "formula": "WSe2", "defect": "an adatom of vanadium (V)", "symbol": "V_ad", "series": ["Adatoms on monolayer WSe₂, with what is put in changing", "Monolayers with V as an adatom, with the host changing"], "method": "Plane-wave PAW DFT in our DFT code, on a free-standing monolayer that repeats only in its plane, with no symmetry and no vibrations. r²SCAN+rVV10 made 114 rough relaxations in a cell of 48 sites at one k-point, from different sites, remade bonds, random moves and net spins, and from the lowest neutral shapes among 120 relaxations in the learned potential PET-MAD and in another. r²SCAN+rVV10 relaxed the lowest few at each charge in the main cell of 108 sites at Γ, and HSE06, which has no dispersion here, relaxed the lowest few of those, and each charge's shape at the next. r²SCAN+rVV10 also tried HSE06's lowest. rev-vdW-DF2 relaxed only r²SCAN+rVV10's lowest, or failing that HSE06's. Each of these three functionals has its own lattice, which is held. Forces were brought under 0.025 eV/Å. The charges from −2 to +2 were tried. The screened hybrid is a single point on HSE06's structure. It is r²SCAN with a share of exact exchange that follows the sheet's calculated screening, from 6% at short range to 100% at long range. Spin–orbit coupling is only in the values that name it, which are single points with any moment along the normal. Each listed charge's lowest state in the main cell was tested by our DFT code's search for lower electronic states. A charged cell is corrected to a lone defect by our own form of the dielectric-slab correction (after Komsa and others, Phys. Rev. X 4, 031044), with r²SCAN+rVV10's static polarisabilities and the far atoms' potentials.", "lab_check_and_known_error": "This kind missed its lab check for levels, sites and ionisation energies, and passed it for the type of doping. The levels were measured by tunnelling in Mo and W dichalcogenides on substrates, while these sheets are free, and are themselves uncertain by 0.1 to 0.35 eV. With spin–orbit shifts added, HSE06's one-electron levels missed 21 measured depths by 0.30 eV on average (14% of the gap, against a mark of 10%), mostly by being shallower, and ordered 87% of clearly different pairs rightly. Its charge transition levels missed 12 by 0.29 eV (15%), the screened hybrid's by 0.27 (14%), and both ordered only 55% rightly. HSE06 had the measured type of doping in 24 of 26 cases, and the site, shape or spin in 10 of 14, some of them measured on thicker crystals, and two hosts' ionisation energies missed by 3% on average. Before doubtful measurements were set aside those were 25 of 29, 10 of 15 and, for three hosts, 6%. No formation energy was checked against a measurement. In r²SCAN+rVV10, and mostly in Mo and W dichalcogenides, a cell about twice as large moved formation energies and levels by 0.02 eV on average (under 1% of the mean energy or gap), though a shallow carrier's can move by 0.2. In that functional VASP repeated 49 formation energies to 0.02 eV on average (0.7% of their mean size), and 99 levels to under 0.01 eV (0.3% of the gap). In 59 cases from across this kind, a search with three times the starts found an HSE06 state that was over 0.1 eV lower (4% of a typical gap) at 10 of 195 charges, by up to 0.85 eV, though at none in a Mo or W dichalcogenide.", "definitions": "A defect counts as named while its guests stay near their sites and no other atom leaves its own by most of a bond. Other defects of the same atoms, such as swaps, weren't searched in full. Charge transition levels are thermodynamic, between the lowest shapes and spins found at each charge, and include the weakly screened energy of charging a sheet in vacuum. Of the band gaps, only the screened hybrid's and G₀W₀'s have that energy too, so a level just beyond another method's edge (a negative depth) can be inside a free sheet's gap. The screened hybrid's depths can be a few tenths of an eV too large, as its gap is mostly wider than G₀W₀'s and lacks spin–orbit coupling. A substrate or a dielectric would narrow the gap, and make donors and acceptors shallower. A carrier spreads over the cell if its mean weight on the outer half of the atoms is over 60% of that on all. A charge that is only such a carrier isn't counted, and a method that doesn't hold a charge has no value for its levels. A defect that is positive at mid-gap acts as a donor, and one that is negative as an acceptor, while a neutral one may still be a deep trap. There two charges are given where a level lies within 0.1 eV, and a neutral defect's spread carrier counts as given up. The screening length is 2π times the in-plane polarisability. One-electron levels are Kohn–Sham eigenvalues above that method's valence band, aligned by the far atoms with no charge correction. They're among the ten bands on either side of the last filled one, less those that spread over the cell. Without spin or spin–orbit coupling each holds two electrons. HSE06's solid reservoirs have r²SCAN+rVV10's cells, which are scaled to its own minimum unless they hold layers, chains or molecules. In a limit that is rich in one of the host's elements, the monolayer sets the other's, and no further compound is considered. A method in which the monolayer is unstable against its elements has no such limits. Heights count from the bent sheet, and nearest atoms are in Å from the defect's middle, with z along the normal. Moments are Hirshfeld's. A small v is a vacancy.", "notes": ["HSE06 suits metals poorly, so its formation energies that rest on metallic vanadium are less sure, though the levels don't rest on that. In HSE06, r²SCAN+rVV10 and rev-vdW-DF2 that metal has a cohesion of about 3.5, 4.9 and 5.6 eV an atom.", "In HSE06 and r²SCAN+rVV10 neutral V_ad is metastable, since the same atoms are lower as another defect, which is described at the end. No barrier between them was calculated, and no other neutral value is of that form.", "At the charge -2, HSE06 didn't hold a further electron at the defect.", "In the screened hybrid the charge -1 is stable over less than 0.15 eV, which is within the method's error."], "host_values": {"lattice_constants_Å": {"HSE06": [3.287], "r²SCAN+rVV10": [3.299], "rev-vdW-DF2": [3.304]}, "bonds_in_HSE06_Å": {"W–Se": [2.52]}, "band_gap_eV": {"HSE06": 2.08, "screened hybrid": 2.58, "r²SCAN+rVV10": 1.7, "rev-vdW-DF2": 1.6, "r²SCAN+rVV10 with spin–orbit coupling": 1.41, "G₀W₀ from r²SCAN, on HSE06's structure": 2.35}, "valence_band_from_the_vacuum_eV": {"HSE06": -5.47, "screened hybrid": -5.77, "r²SCAN+rVV10": -5.34, "rev-vdW-DF2": -5.31, "r²SCAN+rVV10 with spin–orbit coupling": -5.09}, "static_screening_length_in_r²SCAN+rVV10_Å": 44.1, "formation_energy_eV_per_formula_unit": {"HSE06": -1.94, "r²SCAN+rVV10": -1.62, "rev-vdW-DF2": -1.48}}, "formation_energy_when_neutral_eV": {"caution": "Some of these results are doubtful; see the notes after them.", "from non-magnetic bcc V": {"HSE06": 2.73, "r²SCAN+rVV10": 3.36, "rev-vdW-DF2": 3.78}, "notes_on_the_results": {"caution": ["At the charge 0 the same atoms were 0.1 eV lower as another defect, in HSE06, which isn't counted."]}}, "energy_released_as_the_free_neutral_atom_joins_the_sheet_eV": {"HSE06": 0.79, "r²SCAN+rVV10": 1.55, "rev-vdW-DF2": 1.79}, "charge_with_the_Fermi_level_at_mid_gap": {"HSE06": "+1", "screened hybrid": "+1 or 0", "r²SCAN+rVV10": "0", "rev-vdW-DF2": "0"}, "charges_stable_within_the_gap": {"HSE06": [1, 0], "screened hybrid": [1, 0, -1]}, "charge_transition_levels": [{"transition": "(+2/+1)", "from_the_vacuum_eV": {"HSE06": -5.88, "screened hybrid": -5.84, "r²SCAN+rVV10": -5.87, "rev-vdW-DF2": -6.03, "r²SCAN+rVV10 with spin–orbit coupling": -5.85}, "above_the_valence_band_eV": {"HSE06": -0.4, "screened hybrid": -0.08, "r²SCAN+rVV10": -0.53, "rev-vdW-DF2": -0.71, "r²SCAN+rVV10 with spin–orbit coupling": -0.76}, "below_the_conduction_band_eV": {"HSE06": 2.48, "screened hybrid": 2.65, "r²SCAN+rVV10": 2.23, "rev-vdW-DF2": 2.31, "r²SCAN+rVV10 with spin–orbit coupling": 2.17}}, {"transition": "(+1/0)", "caution": "Some of these results are doubtful; see the notes after them.", "from_the_vacuum_eV": {"HSE06": -4.22, "screened hybrid": -4.45, "r²SCAN+rVV10": -4.6, "rev-vdW-DF2": -4.84, "r²SCAN+rVV10 with spin–orbit coupling": -4.59}, "above_the_valence_band_eV": {"HSE06": 1.25, "screened hybrid": 1.32, "r²SCAN+rVV10": 0.75, "rev-vdW-DF2": 0.47, "r²SCAN+rVV10 with spin–orbit coupling": 0.5}, "below_the_conduction_band_eV": {"HSE06": 0.82, "screened hybrid": 1.26, "r²SCAN+rVV10": 0.95, "rev-vdW-DF2": 1.13, "r²SCAN+rVV10 with spin–orbit coupling": 0.92}, "notes_on_the_results": {"caution": ["At the charge 0 the same atoms were 0.1 eV lower as another defect, in HSE06, which isn't counted."]}}, {"transition": "(0/-1)", "caution": "Some of these results are doubtful; see the notes after them.", "from_the_vacuum_eV": {"HSE06": -3.03, "screened hybrid": -3.21, "r²SCAN+rVV10": -3.3, "rev-vdW-DF2": -3.46, "r²SCAN+rVV10 with spin–orbit coupling": -3.32}, "above_the_valence_band_eV": {"HSE06": 2.45, "screened hybrid": 2.55, "r²SCAN+rVV10": 2.04, "rev-vdW-DF2": 1.86, "r²SCAN+rVV10 with spin–orbit coupling": 1.77}, "below_the_conduction_band_eV": {"HSE06": -0.37, "screened hybrid": 0.02, "r²SCAN+rVV10": -0.34, "rev-vdW-DF2": -0.26, "r²SCAN+rVV10 with spin–orbit coupling": -0.35}, "notes_on_the_results": {"caution": ["At the charge -1 the carrier is lower when spread over the cell in HSE06, where a higher state that holds it is counted. At the charge 0 the same atoms were 0.1 eV lower as another defect, in HSE06, which isn't counted."]}}], "agreement_of_the_methods": "HSE06, r²SCAN+rVV10 and rev-vdW-DF2 agree on the sign of the formation energy from the elements, and span 1.05 eV, or 28% of the largest. HSE06, screened hybrid, r²SCAN+rVV10 and rev-vdW-DF2 disagree on its charge at mid-gap, though a level lies close to there. From the vacuum, the 4 functionals' (+2/+1) levels span 0.19 eV, or 9% of HSE06's gap. From the vacuum, the 4 functionals' (+1/0) levels span 0.62 eV, or 30% of HSE06's gap. From the vacuum, the 4 functionals' (0/-1) levels span 0.43 eV, or 21% of HSE06's gap.", "states": [{"charge": 2, "method": "HSE06", "net_spin_μB": 3, "structure": "One V lies 1.58 Å beyond the sheet's outer plane of atoms, in line with a site of W along the normal, with 3 Se at 2.51 Å and 1 W at 3.24 Å.", "largest_moments_μB": ["V 2.86"], "Bader_charges_e": ["V +1.26"], "one_electron_levels_in_the_gap_eV": {"HSE06": ["0.91 (×2): up, empty, 69% on V, 16% on W, 15% on Se", "1.22: up, empty, 49% on V, 26% on W, 25% on Se", "1.65: down, empty, 43% on W, 34% on Se, 23% on V", "1.75 (×2): down, empty, 35% on W, 34% on V, 31% on Se", "1.90 (×2): down, empty, 43% on W, 34% on Se, 23% on V"], "r²SCAN+rVV10 with spin–orbit coupling": ["0.14 (×2): empty", "0.70: empty", "0.96: empty", "1.04: empty", "1.09: empty", "1.15: empty", "1.28: empty"]}, "charge_correction_eV": 3.4, "nearest_atoms": ["V 0.00 0.00 3.28", "Se 0.00 1.95 1.70", "Se 1.69 -0.98 1.70", "Se -1.69 -0.98 1.70", "W 0.00 0.00 0.04"]}, {"charge": 1, "method": "HSE06", "net_spin_μB": 4, "structure": "One V lies 1.65 Å beyond the sheet's outer plane of atoms, in line with a site of W along the normal, with 3 Se at 2.56 Å and 1 W at 3.29 Å.", "largest_moments_μB": ["V 3.50", "Se 0.08", "Se 0.08", "Se 0.07"], "Bader_charges_e": ["V +0.90"], "one_electron_levels_in_the_gap_eV": {"HSE06": ["0.10: up, filled, 65% on V, 19% on W, 16% on Se", "0.49: up, filled, 73% on V, 14% on Se, 13% on W", "1.75: up, empty, 41% on V, 32% on W, 28% on Se", "2.07: up, empty, 43% on W, 39% on Se, 17% on V"], "r²SCAN+rVV10 with spin–orbit coupling": ["0.20: filled", "0.45: filled", "0.96: empty", "1.07: empty", "1.31: empty", "1.38: empty"]}, "charge_correction_eV": 0.89, "nearest_atoms": ["V 0.00 0.00 3.34", "Se -0.03 1.96 1.70", "Se 1.68 -1.00 1.70", "Se -1.71 -0.98 1.69", "W -0.01 -0.01 0.06"]}, {"charge": 0, "method": "HSE06", "net_spin_μB": 5, "structure": "One V lies 1.56 Å beyond the sheet's outer plane of atoms, in line with a site of W along the normal, with 3 Se at 2.51 Å and 1 W at 3.14 Å.", "largest_moments_μB": ["V 3.66", "W 0.25", "Se 0.12", "Se 0.12", "Se 0.12", "W 0.08", "W 0.08"], "Bader_charges_e": ["V +0.69"], "one_electron_levels_in_the_gap_eV": {"HSE06": ["0.09 (×2): up, filled, 42% on V, 38% on W, 20% on Se", "0.64 (×2): up, filled, 69% on V, 16% on Se, 15% on W", "1.42: up, filled, 35% on W, 33% on V, 32% on Se"], "r²SCAN+rVV10 with spin–orbit coupling": ["0.28 (×2): filled", "0.68: filled", "0.71: filled", "0.77: filled"]}, "nearest_atoms": ["V 0.00 0.00 3.27", "Se 0.00 1.99 1.75", "Se 1.73 -1.00 1.75", "Se -1.73 -1.00 1.75", "W 0.00 0.00 0.13"], "next_states_found": [{"higher_by_eV": {"HSE06": 0.28}, "net_spin_μB": 3, "structure": "One V lies 1.54 Å beyond the sheet's outer plane of atoms, in line with a site of W along the normal, with 3 Se at 2.50 (×2) and 2.53 Å and 1 W at 3.14 Å."}]}, {"charge": -1, "method": "HSE06", "net_spin_μB": 6, "structure": "One V lies 1.50 Å beyond the sheet's outer plane of atoms, in line with a site of W along the normal, with 3 Se at 2.45 Å and 1 W at 3.13 Å.", "largest_moments_μB": ["V 3.75", "W 0.57", "Se 0.16", "Se 0.16", "Se 0.16", "W 0.11", "W 0.11"], "Bader_charges_e": ["V +0.58"], "one_electron_levels_in_the_gap_eV": {"HSE06": ["0.33 (×2): up, filled, 68% on V, 17% on W, 15% on Se", "0.69: up, filled, 69% on V, 18% on Se, 13% on W", "1.60 (×2): up, filled, 39% on V, 34% on W, 27% on Se", "1.77: up, filled, 40% on V, 32% on W, 28% on Se"], "r²SCAN+rVV10 with spin–orbit coupling": ["0.54 (×2): filled", "0.86: filled", "1.13 (×2): filled", "1.30: filled"]}, "charge_correction_eV": 0.8, "nearest_atoms": ["V 0.00 0.00 3.21", "Se -1.73 -1.00 1.78", "Se 1.73 -1.00 1.78", "Se 0.00 2.00 1.78", "W 0.00 0.00 0.08"], "next_states_found": [{"higher_by_eV": {"HSE06": 0.27}, "net_spin_μB": 6, "structure": "One V lies 1.65 Å beyond the sheet's outer plane of atoms, in a hollow, with 3 Se at 2.52 Å."}]}], "lowest_neutral_shapes_of_the_search": [{"method": "r²SCAN+rVV10, roughly, in the small cell", "above_the_lowest_eV": 0.0, "net_spin_μB": 5, "structure": "One V lies 1.41 Å beyond the sheet's outer plane of atoms, in line with a site of W along the normal, with 3 Se at 2.43 Å and 1 W at 3.01 Å."}, {"method": "r²SCAN+rVV10, roughly, in the small cell", "above_the_lowest_eV": 0.39, "net_spin_μB": 5, "structure": "One V lies 1.90 Å beyond the sheet's outer plane of atoms, in a hollow, with 3 Se at 2.68 Å."}], "the_same_neutral_atoms_as_another_defect": {"lower_by_eV": {"HSE06": 0.13, "r²SCAN+rVV10": 0.53}, "method": "HSE06", "net_spin_μB": 1, "structure": "One Se lies 2.16 Å outwards and 0.33 Å sideways from a site of Se, with 1 V at 2.18 Å. From it, that site's other neighbours are 3 W at 4.05 and 4.41 (×2) Å. One V lies 0.28 Å outwards and 0.79 Å sideways from a site of Se, with 3 Se at 2.18 and 2.59 (×2) Å and 4 W at 2.62 (×2), 3.17 and 3.53 Å."}, "run_times": ["r²SCAN+rVV10 single point in our DFT code (48 atoms): 18 s on 4 vCPUs (AMD EPYC).", "r²SCAN+rVV10 rough relaxations of the search, up to eight in turn, in our DFT code, 18 runs (49 atoms): 174 to 7,744 s each on 4 vCPUs (AMD EPYC 9755).", "relaxations with a learned potential, and not DFT (49 atoms): 2 s on one shared H100.", "relaxations with the learned potential PET-MAD, and not DFT (49 atoms): 117 s on 16 vCPUs (AMD EPYC).", "r²SCAN+rVV10 single point in our DFT code, 6 runs (108 to 109 atoms): 36 to 329 s each on 16 vCPUs (AMD EPYC, AMD EPYC 9755, Intel Xeon 6975P-C, Intel Xeon Platinum 8488C).", "r²SCAN+rVV10 relaxation in our DFT code, 11 runs (109 atoms): 202 to 576 s each on 16 vCPUs (AMD EPYC 9755, Intel Xeon 6975P-C, Intel Xeon Platinum 8259CL, Intel Xeon Platinum 8488C).", "HSE06 single point in our DFT code (108 atoms): 14 s on one H200.", "HSE06 relaxation in our DFT code, 10 runs (109 atoms): 22 to 54 s each on one H100.", "r²SCAN+rVV10 search for a lower electronic state in our DFT code, 5 runs (109 atoms): 404 to 1,365 s each on 16 vCPUs (AMD EPYC 9755, Intel Xeon 6975P-C).", "HSE06 search for a lower electronic state in our DFT code, 5 runs (109 atoms): 53 to 107 s each on one H100.", "screened hybrid single point in our DFT code (108 atoms): 24 s on one H100.", "screened hybrid single point with a search for a lower electronic state in our DFT code, 4 runs (109 atoms): 104 to 210 s each on one H100.", "rev-vdW-DF2 single point in our DFT code (108 atoms): 27 s on 16 vCPUs (AMD EPYC).", "rev-vdW-DF2 relaxation with a search for a lower electronic state in our DFT code, 4 runs (109 atoms): 213 to 690 s each on 16 vCPUs (AMD EPYC 9755, Intel Xeon 6975P-C).", "r²SCAN+rVV10 spin–orbit single point in our DFT code (108 atoms): 14 s on one H100.", "r²SCAN+rVV10 spin–orbit single point with a search for a lower electronic state in our DFT code, 4 runs (109 atoms): 42 to 103 s each on one H100."]}